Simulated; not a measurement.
{"formula": "K2AgTaS4", "space_group": "Fddd", "property": "refractive index and optical absorption", "method": {"name": "r²SCAN+rVV10 by independent particles, moved to HSE06's gap, without excitons, local fields, phonons or spin–orbit coupling", "program": "dft", "known_error": "In our tests on 54 crystals with direct gaps over 1.2 eV, it missed the refractive index measured below the gap by 3% on average, while Abbe numbers were about a quarter too high, and absorption near the edge was often only half the measured."}, "notes": ["The onsets share the error of HSE06's gap. In our tests on nine compounds of Cu with an early transition metal, HSE06 was usually too wide, by 0.3 eV on average, and in two such oxides of Ag it was within 0.25.", "Coordinates of k are in the reciprocal axes of the conventional cell.", "The remaining notes are on the crystal's structure and ground state.", "r²SCAN+rVV10 puts Cu's and Ag's filled d levels too high, so such a compound's gap is typically 0.6 to 1.1 eV too narrow, and can close."], "values": {"refractive_index_at_long_wavelengths": 2.14, "electronic_permittivity": 4.59, "refractive_index_at_589_nm": 2.25, "refractive_index_at_589_nm_by_polarisation": {"along a": 2.32, "along b": 2.24, "along c": 2.19}, "birefringence_at_long_wavelengths": 0.113, "birefringence_at_589_nm": 0.131, "abbe_number": 14, "onset_of_direct_absorption_at_1_per_μm_eV": 3.48, "onset_above_band_gap_eV": 0.07, "onset_of_direct_absorption_at_10_per_μm_eV": 3.72, "direct_absorption_at_589_nm_per_μm": 0, "efficiency_of_an_ideal_solar_cell_0.5_μm_thick_by_direct_absorption_percent": 1.3}, "structure": {"origin_choice": 2, "cell": {"a": 5.907, "b": 13.071, "c": 22.381}, "sites": [["K", "16g", 0.125, 0.125, 0.4434], ["Ag", "8a", 0.125, 0.125, 0.125], ["Ta", "8b", 0.125, 0.125, 0.625], ["S", "32h", 0.0889, 0.2704, 0.9343]], "relaxed_in": "r²SCAN+rVV10", "starting_structure": "a measured one from the Crystallography Open Database"}, "ground_state": {"method": "r²SCAN+rVV10", "program": "dft", "energy_above_hull_meV_per_atom": 0, "magnetic_order": "none"}, "notes_on_the_results": {"notes": ["Every transition is moved up by 0.68 eV, which makes the least direct gap 3.41 eV, as in HSE06. That is also its band gap.", "The transition across r²SCAN+rVV10's least direct gap, at a point near k = (0.48, 0, 0), is weak: its Kane energy 2|p|²/m is 0.25 eV, as a mean over polarisations (0.00 along a, 0.76 along b and 0.00 along c). The first transition at that point whose mean Kane energy is 1 eV or more lies 1.27 eV higher.", "Some polarisation reaches 1 per μm at 3.42 eV, and at 3.95 eV all of them do, a spread of 0.53 eV. By axis, it is first reached at 3.95 eV along a, 3.42 eV along b and 3.60 eV along c.", "Up to 10 eV, the mean ε₂, smoothed, has peaks of 5.8 at 4.7 eV, 5.4 at 5.7 eV, 5.4 at 6.1 eV and 4.2 at 9.0 eV."]}, "run_times": {"this_property": ["HSE06 single point with band energies (16 atoms, 24 k-points, bands at 1 k-point): 26 s on 16 vCPUs (AMD EPYC).", "r²SCAN+rVV10 single point with independent-particle optics, 2 runs (16 atoms, 48 k-points): 40 s (1 k-point for the optics, 44 empty bands) and 9.5 min (88 empty bands) on 4 vCPUs (AMD EPYC).", "Together these used 48 vCPU-minutes."]}}